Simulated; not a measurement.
{"formula": "K6Si2O7", "space_group": "P2_1/c", "property": "relaxed structure and formation energy", "method": {"name": "r²SCAN", "program": "dft", "known_error": "On oxides and halides in our tests, it missed measured formation enthalpies by 0.07 eV per atom and volumes by 1% on average. Its competing phases and elements may have used any of our builds. Put on one zero, their energies agreed within 0.13 meV per atom in nine of ten, but about one magnetic run in fifty ended in another state."}, "notes": ["A learned potential took the relaxation's first steps, and DFT finished it. No distortion of lower symmetry was looked for, except any that an order of spins or orbitals brings, so the crystal may be unstable against one.", "The hull is built from a list of measured and predicted phases of these elements, in the same method. Most of those were relaxed by a learned potential and then loosely by DFT, which in a few left the potential's cell as it was.", "A label such as K1 counts that element's sites, in the structure's order.", "The formation energy is relative to bcc K, diamond Si and O₂ molecules.", "Our list of phases has no other structure of this formula, so none was compared.", "The gap in r²SCAN is typically 20 to 30% too narrow, by our tests."], "structure": {"cell": {"a": 6.436, "b": 8.87, "c": 10.855, "beta": 124.88}, "sites": [["K", "4e", 0.1028, 0.2179, 0.2224], ["K", "4e", 0.2931, 0.5262, 0.0454], ["K", "4e", 0.4708, 0.149, 0.0857], ["Si", "4e", 0.174, 0.636, 0.6263], ["O", "2a", 0, 0, 0], ["O", "4e", 0.0054, 0.2147, 0.4346], ["O", "4e", 0.2391, 0.5818, 0.7878], ["O", "4e", 0.4279, 0.6589, 0.6287]], "relaxed_in": "r²SCAN", "before_relaxation": {"source": "a measured one from the Crystallography Open Database", "space_group": "P2_1/c", "cell": {"a": 6.458, "b": 8.887, "c": 10.879, "beta": 125}, "sites": [["K", "4e", 0.1051, 0.2202, 0.2232], ["K", "4e", 0.2922, 0.5249, 0.0448], ["K", "4e", 0.4773, 0.149, 0.0881], ["Si", "4e", 0.1733, 0.6348, 0.6259], ["O", "2a", 0, 0, 0], ["O", "4e", 0.0025, 0.2156, 0.4332], ["O", "4e", 0.2384, 0.5802, 0.7862], ["O", "4e", 0.4257, 0.6577, 0.6287]]}}, "values": {"formation_energy_eV_per_atom": -2.369, "energy_above_hull_meV_per_atom": 0, "cohesive_energy_eV_per_atom": 4.66, "band_gap_eV": 4.26, "gap_is_direct": true, "least_direct_gap_eV": 4.26, "density_g_per_cm3": 2.63, "volume_Å3_per_atom": 16.95, "magnetic_order": "none", "dimensions_of_bonding": 3, "is_polar": false, "nearest_neighbours_Å": {"Si–O": 1.62, "K–O": 2.63}, "neighbours": {"K1": "6 O at 2.71 to 2.88 Å [1 more O at 3.40 Å]", "K2": "6 O (5 at 2.63 to 2.91 and 1 at 3.34 Å), 1 Si at 3.33 Å and 5 K at 3.34 to 3.55 Å [1 more Si at 3.54 Å]", "K3": "7 O at 2.74 to 3.41 Å, 3 Si (1 at 3.23, 1 at 3.35 and 1 at 3.41 Å) and 6 K at 3.38 to 3.55 Å [1 more O at 3.87 Å]", "Si": "4 O (1 at 1.62, 2 at 1.63 and 1 at 1.68 Å) [SiO₄ tetrahedron, angles 105 to 112°]", "O1": "2 Si at 1.68 Å (180° apart) and 4 K (2 at 2.86 and 2 at 2.93 Å)", "O2": "1 Si at 1.63 Å and 6 K (5 at 2.63 to 2.88 and 1 at 3.41 Å)", "O3": "1 Si at 1.62 Å and 5 K at 2.65 to 2.85 Å", "O4": "1 Si at 1.63 Å and 7 K at 2.71 to 3.40 Å"}, "shortest_distances_of_other_pairs_Å": {"K–Si": 3.21, "Si–Si": 3.37}, "lowest_mixture_of_other_formulas": [{"formula": "K4SiO4", "space_group": "P2_1/c", "share_of_atoms": 0.6, "formation_energy_eV_per_atom": -2.212, "structure_is_from": "the Materials Project"}, {"formula": "K2SiO3", "space_group": "Cmce", "share_of_atoms": 0.4, "formation_energy_eV_per_atom": -2.538, "structure_is_by_analogy": true}], "energy_above_that_mixture_meV_per_atom": -27}, "measured": ["Measured at an unlisted temperature: a = 6.458 Å, b = 8.887 Å, c = 10.879 Å and β = 125.00° (Jansen, Zeitschrift für Kristallographie 160, 127, 1982; COD 8103706). The relaxed volume is 0.6% smaller. In the measured cell, the relaxed fractional coordinates put every atom within 0.04 Å of its measured place.", "Measured: volume 17.05 Å³/atom (diffraction)."], "notes_on_the_results": {"notes": ["Through its 4 O, Si shares a corner with 1 Si (Si–O–Si 180°). That count leaves out K.", "The K₂SiO₃ in the mixture lies 5 meV per atom below a measured form, which is in space group P2_1/c (COD 1530995).", "The relaxed crystal is itself among the listed phases, one from the Materials Project, and the Materials Project or the COD lists a sample in its space group.", "No moments survive from a start with parallel spins.", "The band gap is direct, at Γ."]}, "run_times": {"relaxation_and_ground_state": ["The learned potential PET-MAD, first guess at the structure, which DFT may not use (30 atoms): 11 s on 4 vCPUs (AMD EPYC).", "r²SCAN single point, 2 runs (30 atoms): 11 s (24 k-points, spin-polarised) and 15 s (72 k-points) on 16 vCPUs (AMD EPYC).", "r²SCAN relaxation (30 atoms, 24 k-points, 5 steps): 16 s on 16 vCPUs (AMD EPYC).", "r²SCAN single point with band energies, 2 runs (30 atoms, 24 k-points): 9 s (bands at 5 k-points) and 22 s (bands at 56 k-points) on 16 vCPUs (AMD EPYC).", "Together these used 20 vCPU-minutes."]}}